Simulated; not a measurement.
{"formula": "CuNbO3", "space_group": "C2/m", "property": "point defect", "of": {"defect": "interstitial Nb"}, "method": {"name": "HSE06 supercell at one k-point, with the atoms held where r²SCAN left them after a search in PBEsol, and corrected for its size", "program": "VASP 6.6.1, with our DFT code for the band gap and the permittivities, and pydefect 0.10.1 for the correction", "known_error": "This sort of defect wasn't checked systematically, but donors' levels deeper than 0.1 eV were 0.3 eV from measured ones on average, and anion vacancies' 0.5 eV."}, "notes": ["Charges from +5 to +1 were calculated, in a supercell of 80 atoms whose images lie 10.9 Å apart. There, at one mean-value k-point, away from Γ, VASP relaxed 14 defect structures with PBEsol, and then, with r²SCAN, the best at each charge that the defect held. A relaxation stops, often at its first step in the second functional, once it is predicted to gain under 4 meV more in the first or 8 meV in the second, and that gain is counted. One that runs out of steps may have up to 50 meV left. The size correction (after Kumagai and Oba) uses a static permittivity of 10 to 26 by axis.", "Each charge's spin was chosen in PBEsol, at a k-point that splits degenerate levels, so a higher one may be the true one. Only its likeliest places were calculated, so a lower one may have been missed. Only the nearest neighbours are listed, so longer bonds may be left out.", "The remaining notes are on the crystal's structure and ground state.", "r²SCAN binds monovalent Cu in oxides too weakly against divalent Cu and the metal, by about 0.1 eV for each Cu atom in our test against measurement. So it makes Cu₂O unstable against CuO and Cu, though the real one is stable.", "r²SCAN puts Cu's and Ag's filled d levels too high, so such a compound's gap is typically 0.8 to 1.5 eV too narrow, and can close."], "caution": "Some of these results are doubtful; see the notes after them.", "structure": {"cell": {"a": 9.545, "b": 8.549, "c": 6.746, "beta": 90.47}, "sites": [["Cu", "4g", 0, 0.1536, 0], ["Cu", "4i", 0.2184, 0, 0.2057], ["Nb", "4h", 0, 0.2015, 0.5], ["Nb", "4i", 0.2519, 0, 0.7297], ["O", "4i", 0.1287, 0, 0.4435], ["O", "4i", 0.3161, 0, 0.9803], ["O", "8j", 0.0956, 0.1636, 0.761], ["O", "8j", 0.131, 0.3381, 0.3913]], "relaxed_in": "r²SCAN", "starting_structure": "a measured one from the Crystallography Open Database"}, "values": {"host_band_gap_eV": 2.21, "stable_charges": [5, 4, 3, 2, 1, 0], "further_charges_may_be_stable": true, "transition_levels": [{"charges": "+5/+4", "above_valence_band_eV": 0.3, "below_conduction_band_eV": 1.9}, {"charges": "+4/+3", "above_valence_band_eV": 0.81, "below_conduction_band_eV": 1.39}, {"charges": "+3/+2", "above_valence_band_eV": 1.13, "below_conduction_band_eV": 1.08}, {"charges": "+2/+1", "above_valence_band_eV": 1.78, "below_conduction_band_eV": 0.42}, {"charges": "+1/0", "above_valence_band_eV": null, "below_conduction_band_eV": null}]}, "ground_state": {"method": "r²SCAN", "program": "our DFT code", "energy_above_hull_meV_per_atom": 32, "magnetic_order": "none"}, "notes_on_the_results": {"notes": ["VASP then ran HSE06 on five of the defect's structures and on the perfect cell, with the atoms held. Those are the states that were stable in r²SCAN or might become so, and the hybrid hasn't tested any other charge. The valence-band top is the perfect cell's highest level, moved by r²SCAN's step from its k-point to the true top, and the gap of 2.2 eV is HSE06's by our DFT code.", "As the Fermi level rises through the gap, the defect's charge goes from +5 to +4, then +3, then +2, then +1, then 0. (+5/+4) lies 0.30 eV above the valence-band top and 1.90 eV below the conduction-band bottom. (+4/+3) lies 0.81 eV above the valence-band top and 1.39 eV below the conduction-band bottom. (+3/+2) lies 1.13 eV above the valence-band top and 1.08 eV below the conduction-band bottom. (+2/+1) lies 1.78 eV above the valence-band top and 0.42 eV below the conduction-band bottom. (+1/0) isn't settled: at a charge of 0, its electron might trap itself in so polar a crystal, and no distortion that would trap it was calculated. It isn't known whether the defect can turn negative.", "Counting from the valence-band top, the study from r²SCAN's energies, in the same gap, has (+5/+4) at 0.64 eV; (+4/+3) at 1.06 eV; (+3/+2) at 1.26 eV; (+2/+1) at 1.68 eV; (+1/0) not settled.", "At a charge of +3, it has 5 O at 1.98 to 2.12 Å. At a charge of +2, with one unpaired electron and 67% of the atoms' spin on one Nb, it has 5 O at 2.07 to 2.21 Å. At a charge of +4, with one unpaired electron and 78% of the atoms' spin on one Nb, it has 6 O at 2.02 to 2.30 Å, and 2 O atoms have moved 0.6 to 0.7 Å towards it. At a charge of +1, it has 4 O at 2.00 to 2.13 Å. At a charge of +5, it has 6 O at 1.99 to 2.27 Å, and 2 O atoms have moved 0.7 Å towards it.", "At a charge of +5, HSE06 leaves a force of 1.2 eV/Å, net of any in the perfect cell, on an atom, so that state might gain up to some tenths of an eV by relaxing.", "Where Nb has a partly filled d or f shell, its levels are less sure, since its structures and spins are r²SCAN's, and a hybrid too can misplace such a shell. At a charge of +5 the correction for the cell's size is 3.2 eV. It takes the charge as a point, and hasn't been tested here at so high a charge, so what rests on that state is less sure than usual."]}, "run_times": {"this_property": ["Our DFT code, r²SCAN single point (20 atoms, 36 k-points): 9 s on 4 vCPUs (AMD EPYC).", "Our DFT code, HSE06 single point with band energies (20 atoms, 75 k-points, bands at 5 k-points): 4.6 min on 16 vCPUs (AMD EPYC).", "Our DFT code, r²SCAN single point with band energies (20 atoms, 72 k-points, bands at 4 k-points): 12 s on 4 vCPUs (AMD EPYC).", "Our DFT code, r²SCAN DFPT Γ-point phonons, permittivity and Born charges with their ground state (20 atoms, 96 k-points, further k-points of its own for the field's response): 1.8 min on 16 vCPUs (AMD EPYC).", "pydefect, finite-size charge corrections, 24 runs: 2 to 3 s each on 4 vCPUs (AMD EPYC), summing to 55 s.", "Its runs, timed or not, include those on the perfect crystal, and the semilocal search for the defect's structures."]}}